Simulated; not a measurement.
{"formula": "AgV2Te4", "space_group": "I4_1/amd", "property": "magnetic moments under pressure", "method": {"name": "r²SCAN+rVV10, from cells of slightly less and more volume with the shape and atoms relaxed, at 0 K", "program": "dft", "known_error": "In our tests of r²SCAN on three strongly magnetic metals, the net moment's fall with pressure was within 12% of the measured one in two of them, but three times too small in YFe₂, and in 29 crystals whose d ln m/d ln V was 1 or more, another meta-GGA found no magnetic order in half, and typically differed by a factor of two in the rest."}, "notes": ["The values leave out spin–orbit coupling.", "The remaining notes are on the crystal's structure and ground state.", "r²SCAN+rVV10 can give a metal moments that are too large, or that the real one lacks, and can choose the wrong order."], "structure": {"origin_choice": 2, "cell": {"a": 7.884, "c": 12.079}, "sites": [["Ag", "4a", 0, 0.75, 0.125], ["V", "8d", 0, 0, 0.5], ["Te", "16h", 0, 0.0095, 0.2709]], "relaxed_in": "r²SCAN+rVV10", "starting_structure": "a guess, made by putting other elements into another crystal's structure, and relaxing or resizing it with learned potentials"}, "values": {"log_moment_slope_with_log_volume": 0.45, "hydrostatic_bulk_modulus_GPa": 57.2}, "ground_state": {"method": "r²SCAN+rVV10", "program": "dft", "energy_above_hull_meV_per_atom": 99, "magnetic_order": "ferromagnetic"}, "notes_on_the_results": {"notes": ["With 2% less and more volume (steps of 0.02 in ln V), and the shape and atoms relaxed, in the same magnetic order, the pressure changes by +1.19 and −1.09 GPa, which is a bulk modulus of 57.2 GPa. Each 1% of volume changes a by 0.44% and c by 0.13%.", "The integral of the spin density's size, which is 0.77 μB per atom, changes by −0.89% when squeezed and by +0.89% when stretched, so d ln m/d ln V is 0.45. The net moment changes by +0.011 and −0.011 μB per formula unit.", "The remaining notes are on the crystal's structure and ground state.", "The crystal's relaxation began in space group Fd-3m with 14 atoms in the primitive cell, and didn't keep that symmetry."]}, "run_times": {"this_property": ["r²SCAN+rVV10 relaxation in a fixed cell, 5 runs (14 atoms, 245 k-points, spin-polarised): from 21 s to 77 s (both of those: 3 steps) on 16 vCPUs, summing to 4.2 min."]}}